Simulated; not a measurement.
{"formula": "Hf2ZrTiN4", "space_group": "P2/m", "property": "orbital make-up of the electronic states", "method": {"name": "r²SCAN, with Löwdin's projections of the states", "program": "our DFT code", "known_error": "In our tests on 61 crystals, our DFT code and VASP agreed within 0.05 eV on a centre and 1 point on a share nine times in ten, but another choice of orbitals often changes a share by 10 to 60% of itself, and typically moves a centre by 0.1 eV, or by 0.3 for an early metal's d and 0.7 for a metal's p."}, "notes": ["Our DFT code projects the states on free atoms' orbitals, made orthogonal by Löwdin's method, and our own script averages over energy, so counts and shares are approximate.", "A shell's centre is the mean energy of the middle 80% of its filled states, over all its element's atoms, and its marks are the means around their 10% and 90% points. Its count includes its share of the bonds, so a formally empty shell has one too.", "What a shell has below the lowest energy that is counted, as in the 2s bands of N, O and F, is left out, so its count can be short.", "Energies are from the Fermi level, and states are counted down to −12 eV. A shell may have gaps between its marks, so its centre is a mean and needn't be a level. Weight in a distant band can pull a mark far out, and the centre too.", "Densities of states are of both spins, and are converged to about 5%, except beside narrow peaks and in dips. Those at the Fermi level are averaged over about 0.1 eV, so beside a steep edge they take in its tail.", "The rest of the states lies in shells that aren't named, such as most elements' outer s, or in no orbital, as between the atoms. Most metals' empty p shells aren't projected on, so their neighbours' counts and shares take in part of that weight.", "These states are calculated without spin–orbit coupling, which would split Hf 5d."], "structure": {"cell": {"a": 5.484, "b": 3.175, "c": 5.491, "beta": 109.47}, "sites": [["Hf", "1a", 0, 0, 0], ["Hf", "1f", 0, 0.5, 0.5], ["Zr", "1e", 0.5, 0.5, 0], ["Ti", "1g", 0.5, 0, 0.5], ["N", "2m", 0.2455, 0, 0.7428], ["N", "2n", 0.2503, 0.5, 0.2557]], "relaxed_in": "r²SCAN", "starting_structure": "a calculated one from the Alexandria database"}, "values": {"filled_shells": {"Hf 5d": {"electrons_per_atom": 2.3, "centre_eV": -4.96, "lower_mark_eV": -7.4, "upper_mark_eV": -0.8}, "Zr 4d": {"electrons_per_atom": 2.5, "centre_eV": -4.44, "lower_mark_eV": -7.3, "upper_mark_eV": -0.5}, "Ti 3d": {"electrons_per_atom": 2.6, "centre_eV": -3.23, "lower_mark_eV": -6.4, "upper_mark_eV": -0.2}, "N 2p": {"electrons_per_atom": 4.2, "centre_eV": -5.61, "lower_mark_eV": -7.3, "upper_mark_eV": -3.8}}, "states_at_the_fermi_level_per_eV_per_atom": 0.35, "mean_states_per_eV_per_atom_in_ranges_from_the_fermi_level": {"−1.5 to 0 eV": 0.25, "−0.3 to 0 eV": 0.34, "0 to 0.3 eV": 0.4, "0 to 1.5 eV": 0.45}, "shares_at_the_fermi_level_percent": {"Ti 3d": 41, "Hf 5d": 23, "Zr 4d": 17, "N 2p": 14, "the rest": 3}, "states_at_the_fermi_level_per_eV_per_atom_of_its_element": {"Hf 5d": 0.33, "Zr 4d": 0.49, "Ti 3d": 1.17, "N 2p": 0.1}}, "ground_state": {"method": "r²SCAN", "program": "our DFT code", "energy_above_hull_meV_per_atom": 63, "magnetic_order": "none"}, "notes_on_the_results": {"notes": ["Within 1.5 eV of the Fermi level the density of states, per eV and atom and averaged over about 0.1 eV, is highest (0.73) at the upper end of that range. Within 1.5 eV of the Fermi level it is lowest (0.15) at the lower end of that range."]}, "run_times": {"this_property": ["Our DFT code, r²SCAN single point with density of states (8 atoms, 539 k-points, 3,549-point k-mesh for the density of states): 35 s on 16 vCPUs (AMD EPYC)."]}}